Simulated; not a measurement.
{"formula": "Y4Mg3Ir", "space_group": "P4/mmm", "property": "magnetic moments under pressure", "method": {"name": "r²SCAN, from cells of slightly less and more volume with the shape and atoms relaxed, at 0 K", "program": "dft", "known_error": "In our tests of r²SCAN on three strongly magnetic metals, the net moment's fall with pressure was within 12% of the measured one in two of them, but three times too small in YFe₂, and in 29 crystals whose d ln m/d ln V was 1 or more, another meta-GGA found no magnetic order in half, and typically differed by a factor of two in the rest."}, "notes": ["The values leave out spin–orbit coupling."], "caution": "The crystal's structure or ground state is in some doubt; see the notes after the results.", "structure": {"cell": {"a": 3.595, "c": 15.799}, "sites": [["Y", "2g", 0, 0, 0.1312], ["Y", "2g", 0, 0, 0.3997], ["Mg", "1c", 0.5, 0.5, 0], ["Mg", "2h", 0.5, 0.5, 0.2618], ["Ir", "1d", 0.5, 0.5, 0.5]], "relaxed_in": "r²SCAN", "starting_structure": "a calculated one from the Alexandria database"}, "values": {"log_moment_slope_with_log_volume": -2.82, "hydrostatic_bulk_modulus_GPa": 49.1}, "ground_state": {"method": "r²SCAN", "program": "dft", "energy_above_hull_meV_per_atom": 54, "magnetic_order": "ferromagnetic"}, "notes_on_the_results": {"notes": ["With 2% less and more volume (steps of 0.02 in ln V), and the shape and atoms relaxed, in the same magnetic order, the pressure changes by +1.03 and −0.93 GPa, which is a bulk modulus of 49.1 GPa. Each 1% of volume changes a by 0.06% and c by 0.88%.", "The integral of the spin density's size, which is 0.08 μB per atom, changes by +5.13% when squeezed and by −6.16% when stretched, so d ln m/d ln V is −2.82. The net moment changes by +0.007 and −0.031 μB per formula unit.", "The remaining notes are on the crystal's structure and ground state.", "DFT often gives a metal weak moments that the real one lacks, so this one's may not be real."]}, "run_times": {"this_property": ["r²SCAN relaxation in a fixed cell, 7 runs (8 atoms, 484 k-points, spin-polarised): from 15 s (2 steps) to 62 s (4 steps) on 16 vCPUs, summing to 3.6 min."]}}